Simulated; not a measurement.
{"material": "amorphous Ti₇₅Nb₂₀Ge₅ oxide", "family": "optical oxide films and glasses", "design": {"base": "Ti", "second": "Ge", "second_percent": 5, "third": "Nb", "third_percent": 20, "fourth": null, "fourth_percent": 0}, "nominal_atomic_percent": {"Ge": 1.61, "Nb": 6.45, "O": 67.74, "Ti": 24.19}, "method": "One cell of this glass, which learned potentials quenched from the melt and DFT then relaxed. One cell's values scatter about the glass's. Springs kept the hot anions from pairing. So fast a quench leaves more disorder than a real glass has, and the composition may really crystallise or unmix. VASP then calculated the cells in r²SCAN+rVV10 at one k-point, without spin. A cell counts as relaxed if no force is over 0.15 eV/Å. A learned potential proposes how the ions follow a strain or a field, and directions in which it slides are pinned. That can leave one cell's modulus a fifth too high. The moduli are Voigt's averages, an upper bound. Neighbours are counted within 1.32 times the cation's usual distance to its three nearest anions, and their means are over the cations. The mean bond length averages each kind of bond's median. The formation energy is from the elements' crystals and molecules, whose runs had their own cutoff and k-meshes, with no correction. The electrons' responses are plain r²SCAN's. The spectrum is of independent electrons on a finer mesh, with the empty bands raised by HSE06's shift. Tauc's line is fitted where α is 30,000 to 200,000 per cm, and no gap is given where it ends well below the cells' lowest transitions. The index is at 633 nm, from ε∞ in a finite field, with that spectrum's dispersion.", "check_against_measurements": {"summary": "Against measurements on dense films and bulk glasses of oxides and oxynitrides, this method's mean error, and its root-mean-square error in a change, were: density 1% low and 5% (45 cases); Young's modulus 18% low and 21% (29 cases); index 1% high and 3% (34 cases); dielectric constant κ 3% low and 37% (76 cases); Tauc gap 13% low and 23% (31 cases, and 1 with no value). Over amorphous materials of all sorts, they were 1% high and 2% for 50 bond lengths, and 1% high and 13% for 53 coordination numbers. No formation energy or thermal conductivity was compared.", "properties": {"density": {"bar": "met", "least_change_taken_as_resolved": "12%"}, "Young's modulus": {"bar": "missed, with an error in a change of 21% (23% among films), against a bar of 11% and 64% for predicting no change", "least_change_taken_as_resolved": "26%"}, "refractive index": {"bar": "missed, with an error in a change of 4.1% among films, against a bar of 3.5% and 19% for predicting no change", "least_change_taken_as_resolved": "7%"}, "dielectric constant κ": {"bar": "missed, with an error in a change of 37% (45% among films), against a bar of 15% and 90% for predicting no change", "least_change_taken_as_resolved": "57%"}, "Tauc gap": {"bar": "missed, with an error in a change of 23%, against a bar of 9% and 39% for predicting no change", "least_change_taken_as_resolved": "26%"}, "mean bond length": {"bar": "missed, with an error in a change of 2.7% among films, against a bar of 2% and 22% for predicting no change", "least_change_taken_as_resolved": "4%"}, "mean coordination number": {"bar": "missed, with an error in a change of 13% (15% among films), against a bar of 10% and 69% for predicting no change", "least_change_taken_as_resolved": "17%"}}}, "atoms_in_the_cell": {"Ge": 1, "Nb": 6, "O": 67, "Ti": 25}, "density_g_per_cm3": 4.032, "youngs_modulus_gpa": 124.813, "mean_coordination": 5.469, "mean_bond_length_angstrom": 1.94, "formation_energy_ev_per_atom": -3.143, "bulk_modulus_gpa": 103.174, "shear_modulus_gpa": 48.065, "failures": [], "structure_from_the_learned_potential": {"cubic_cell_side_angstrom": 10.602, "positions_angstrom": {"Ge": [[1.514, 10.225, 1.225]], "Nb": [[3.047, 5.537, 6.349], [7.652, 10.363, 0.382], [9.38, 7.228, 0.817], [8.294, 0.529, 4.095], [9.005, 0.301, 7.658], [5.254, 7.425, 0.319]], "O": [[6.319, 9.068, 0.566], [8.701, 1.475, 0.216], [3.622, 7.999, 10.476], [10.197, 7.034, 5.282], [7.325, 7.236, 4.09], [10.375, 7.326, 2.529], [10.376, 2.603, 2.123], [2.256, 8.062, 4.063], [9.444, 9.15, 6.887], [8.017, 10.163, 9.038], [1.389, 4.65, 6.234], [0.649, 4.015, 8.647], [7.394, 2.17, 3.968], [2.577, 5.669, 9.79], [7.974, 6.257, 1.653], [3.498, 0.176, 9.654], [1.12, 9.521, 5.598], [0.242, 6.195, 0.11], [9.951, 3.304, 6.073], [3.236, 4.139, 2.234], [5.052, 5.806, 6.796], [5.971, 7.162, 9.217], [4.497, 8.693, 7.143], [9.048, 9.046, 0.579], [6.695, 3.454, 0.958], [5.898, 4.59, 3.299], [8.701, 4.877, 4.274], [7.994, 0.096, 2.303], [0.08, 6.7, 8.01], [1.154, 8.681, 0.513], [2.145, 1.812, 3.191], [8.601, 6.652, 9.762], [5.092, 5.575, 0.705], [10.082, 1.126, 4.411], [6.365, 3.74, 8.802], [6.641, 3.583, 6.06], [3.465, 4.338, 7.884], [4.046, 3.052, 10.44], [2.968, 0.02, 7.075], [0.762, 4.644, 3.648], [7.332, 7.642, 6.744], [1.839, 1.969, 5.772], [4.917, 2.3, 2.687], [4.854, 1.907, 7.672], [1.155, 9.224, 8.42], [4.181, 3.388, 5.652], [5.438, 10.16, 2.907], [8.147, 1.0, 6.203], [8.656, 4.867, 7.655], [7.174, 9.628, 4.883], [5.166, 7.484, 2.422], [6.241, 1.147, 10.247], [5.137, 1.235, 4.972], [2.287, 2.181, 8.43], [1.431, 3.446, 0.515], [9.404, 9.265, 4.212], [0.876, 0.772, 0.038], [3.154, 10.587, 4.618], [0.152, 1.094, 7.793], [2.343, 7.299, 6.603], [2.525, 6.603, 1.924], [3.188, 10.524, 1.629], [9.207, 3.893, 10.312], [4.565, 8.192, 4.761], [8.407, 2.185, 8.351], [3.447, 5.629, 4.543], [0.833, 10.061, 2.865]], "Ti": [[0.371, 8.369, 3.821], [1.216, 0.66, 4.472], [4.912, 3.922, 1.443], [1.983, 7.04, 0.305], [9.739, 5.453, 9.03], [5.698, 7.419, 7.453], [0.514, 8.164, 7.129], [7.43, 5.6, 3.254], [2.392, 3.942, 9.568], [10.381, 5.007, 5.027], [3.539, 6.997, 3.365], [8.444, 8.133, 5.423], [1.607, 3.432, 2.463], [4.64, 1.543, 9.512], [4.046, 0.704, 3.03], [1.961, 0.288, 8.662], [3.749, 1.539, 6.104], [10.356, 2.434, 0.437], [3.121, 9.054, 5.847], [5.944, 8.68, 3.748], [5.743, 2.923, 4.368], [0.9, 2.852, 7.191], [7.588, 2.942, 10.141], [8.27, 3.283, 6.915], [5.279, 3.85, 7.402]]}}, "structure_relaxed_by_dft": {"cubic_cell_side_angstrom": 10.608, "positions_angstrom": {"Ge": [[1.514, 10.218, 1.215]], "Nb": [[3.05, 5.522, 6.343], [7.66, 10.372, 0.415], [9.41, 7.252, 0.814], [8.292, 0.541, 4.127], [9.001, 0.3, 7.68], [5.285, 7.411, 0.313]], "O": [[6.355, 9.04, 0.591], [8.724, 1.474, 0.199], [3.646, 7.997, 10.483], [10.215, 7.058, 5.296], [7.324, 7.255, 4.114], [10.386, 7.289, 2.535], [10.395, 2.562, 2.121], [2.255, 8.066, 4.057], [9.451, 9.172, 6.873], [8.023, 10.165, 9.053], [1.386, 4.652, 6.245], [0.654, 4.013, 8.655], [7.393, 2.182, 3.985], [2.587, 5.649, 9.814], [7.964, 6.312, 1.653], [3.492, 0.192, 9.642], [1.113, 9.538, 5.581], [0.251, 6.198, 0.099], [9.951, 3.299, 6.045], [3.242, 4.121, 2.232], [5.055, 5.822, 6.792], [5.971, 7.151, 9.206], [4.483, 8.692, 7.141], [9.086, 9.076, 0.58], [6.709, 3.444, 0.975], [5.897, 4.599, 3.306], [8.701, 4.912, 4.265], [7.974, 0.123, 2.31], [0.068, 6.701, 8.008], [1.144, 8.665, 0.515], [2.157, 1.816, 3.205], [8.607, 6.645, 9.783], [5.102, 5.57, 0.722], [10.08, 1.111, 4.424], [6.357, 3.753, 8.845], [6.63, 3.597, 6.079], [3.476, 4.361, 7.906], [4.045, 3.044, 10.447], [2.971, 0.025, 7.066], [0.762, 4.626, 3.66], [7.337, 7.657, 6.753], [1.823, 1.963, 5.772], [4.925, 2.305, 2.705], [4.864, 1.935, 7.693], [1.153, 9.235, 8.394], [4.156, 3.426, 5.676], [5.433, 10.188, 2.931], [8.143, 1.003, 6.209], [8.677, 4.851, 7.658], [7.178, 9.646, 4.898], [5.182, 7.483, 2.433], [6.255, 1.135, 10.269], [5.115, 1.266, 5.001], [2.291, 2.192, 8.385], [1.437, 3.429, 0.516], [9.399, 9.26, 4.178], [0.886, 0.762, 0.017], [3.154, 10.58, 4.608], [0.141, 1.103, 7.816], [2.328, 7.296, 6.585], [2.521, 6.593, 1.925], [3.189, 10.539, 1.619], [9.222, 3.89, 10.32], [4.573, 8.208, 4.754], [8.389, 2.19, 8.347], [3.451, 5.64, 4.538], [0.838, 10.063, 2.862]], "Ti": [[0.37, 8.356, 3.812], [1.213, 0.628, 4.477], [4.926, 3.913, 1.449], [2.011, 7.033, 0.297], [9.75, 5.452, 9.048], [5.704, 7.429, 7.446], [0.51, 8.151, 7.112], [7.42, 5.638, 3.246], [2.396, 3.921, 9.572], [10.374, 5.004, 5.029], [3.545, 7.0, 3.357], [8.452, 8.164, 5.428], [1.614, 3.421, 2.465], [4.658, 1.543, 9.526], [4.027, 0.713, 3.034], [1.954, 0.289, 8.643], [3.735, 1.571, 6.135], [10.374, 2.42, 0.431], [3.13, 9.054, 5.841], [5.947, 8.693, 3.736], [5.742, 2.941, 4.374], [0.892, 2.861, 7.183], [7.6, 2.943, 10.154], [8.273, 3.275, 6.902], [5.29, 3.878, 7.433]]}}, "run_times": ["melt and quench on the learned potential PET-MAD-S 1.6 (with VASP's single points, to correct its pressure), 6 runs (99 to 103 atoms): 7,793 to 11,191 s each on 4 vCPUs (AMD EPYC).", "r²SCAN+rVV10 relaxation in VASP, 6 runs (99 to 103 atoms): 956 to 9,910 s each on 16 vCPUs (AMD EPYC, Intel Xeon).", "r²SCAN response to a field in VASP, 4 runs (99 to 103 atoms): 1,921 to 3,018 s each on 16 vCPUs (AMD EPYC, Intel Xeon).", "r²SCAN+rVV10 force constants in VASP, 4 runs (99 to 103 atoms): 1,419 to 3,666 s each on 16 vCPUs (AMD EPYC, Intel Xeon).", "r²SCAN+rVV10 elastic constants in VASP, 5 runs (99 to 103 atoms): 1,343 to 3,790 s each on 16 vCPUs (AMD EPYC).", "HSE06 levels in VASP, 4 runs (99 to 103 atoms): 202 to 295 s each on 16 vCPUs (AMD EPYC, Intel Xeon).", "r²SCAN optical spectrum in VASP, 4 runs (99 to 103 atoms): 735 to 1,474 s each on 16 vCPUs (AMD EPYC, Intel Xeon).", "r²SCAN response to a field in VASP (again, by damped steps, as the Born charges had missed their sum rule) (102 atoms): 8,177 s on 16 vCPUs (AMD EPYC).", "r²SCAN+rVV10 elastic constants in VASP, with no result: 7,487 s on 16 vCPUs (AMD EPYC)."]}